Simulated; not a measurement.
{"formula": "YAu6Ga", "space_group": "C2/m", "property": "plasma frequency and Fermi velocity", "method": {"name": "r²SCAN", "program": "The DFT code and BoltzTraP2 26.3.1", "known_error": "In our tests on 28 metals, its plasma frequencies missed the measured ones by 13% in the median and were mostly too high, most of all in the magnets Fe and FeSn, at 1.7 and 2.6 times the measured."}, "notes": ["BoltzTraP2 interpolated the bands from 3032 irreducible k-points. The sums over the Fermi surface are at 300 K, without spin–orbit coupling. The plasma frequency is Drude's, unscreened. All electrons are taken to have one mean free path λ, which isn't calculated. Correlations that make electrons heavier are left out."], "structure": {"cell": {"a": 9.372, "b": 4.36, "c": 7.831, "beta": 112.47}, "sites": [["Y", "2a", 0, 0, 0], ["Au", "4i", 0.2207, 0, 0.3784], ["Au", "4i", 0.2602, 0, 0.8654], ["Au", "4i", 0.4798, 0, 0.2692], ["Ga", "2c", 0, 0, 0.5]], "relaxed_in": "r²SCAN", "starting_structure": "a calculated one from the Alexandria database"}, "values": {"plasma_frequency_eV": 4.86, "rms_fermi_velocity_1e5_m_per_s": 7.65, "resistivity_times_mean_free_path_1e-16_ohm_m2": 16.7, "lowest_plasma_frequency_eV": 3.89, "highest_plasma_frequency_eV": 5.38, "resistivity_times_mean_free_path_along_best_axis_1e-16_ohm_m2": 14.3, "resistivity_times_mean_free_path_along_worst_axis_1e-16_ohm_m2": 25.1}, "ground_state": {"method": "r²SCAN", "program": "dft", "energy_above_hull_meV_per_atom": 54, "magnetic_order": "none"}, "notes_on_the_results": {"notes": ["The plasma frequency is 5.38 eV along b, 5.16 along [10−1] and 3.89 at 10° from [101], with a root mean square of 4.86. On their own k-mesh, these sums have 0.28 states per eV and atom at the Fermi level.", "The resistivity times λ is 14.3 × 10⁻¹⁶ Ω m² along b, 14.4 at 3° from [10−1] and 25.1 at 8° from [101], with a harmonic mean of 16.7."]}, "run_times": {"this_property": ["r²SCAN single point with band energies, 9 runs (8 atoms, 324 k-points): from 7 s (bands at 148 k-points) to 27 s (bands at 1,011 k-points) on 16 vCPUs (AMD EPYC), summing to 2.7 min.", "BoltzTraP2, band interpolation and Boltzmann transport, 4 runs (8 atoms, 5 bands): from 9 s (148 irreducible k-points) to 70 s (3,032 irreducible k-points) on 4 vCPUs, summing to 1.7 min.", "Together these used 50 vCPU-minutes."]}}